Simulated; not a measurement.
{"formula": "CsBi4Te6", "space_group": "C2/m", "property": "an insulator's band gap by Slater's half-occupation idea, a semilocal stand-in for GW", "method": {"name": "the DFT-1/2 method, starting from the crystal as relaxed in r²SCAN+rVV10", "program": "VASP 6.6.1; Quantum ESPRESSO 7.5 for the free atoms' tabulated potentials", "run_in": "PBEsol-1/2", "in_general": "Ferreira, Marques and Teles's method (2008) adds to PBEsol the change in an atom's potential on losing half an electron, cut off to give the widest gap. It is self-consistent, without spin–orbit coupling. Against Tran and Blaha's measured gaps (2017), ours average 0.3 eV too wide for 32 semiconductors (at worst 1.0), and too narrow for five wide-gap oxides (0.5), seven wide-gap halides (1.0), and copper(I) oxide and halides (0.9). Quantum ESPRESSO's atomic code gives that change in the potential, and VASP the levels. Our own scripts trim the change, add it to the PAW data, choose the shells and radii, and find the band edges.", "caveats": ["Its base functional and its rule for d shells were kept here partly because the alternatives overshot measured gaps further, and this crystal may have been among those compared."]}, "caution": "Some of these results are doubtful; see the notes after them.", "values": {"band_gap_in_PBEsol-1/2_in_eV": 0.8, "excess_of_the_least_direct_gap_over_the_band_gap_in_PBEsol-1/2_in_eV": 0.06}, "structure": {"cell": {"a": 52.026, "b": 4.397, "c": 14.53, "beta": 101.23}, "sites": [["Cs", "4i", 0.0542, 0, 0.0111], ["Cs", "4i", 0.3129, 0, 0.9845], ["Bi", "4i", 0.0149, 0, 0.2931], ["Bi", "4i", 0.0404, 0, 0.6387], ["Bi", "4i", 0.1359, 0, 0.2515], ["Bi", "4i", 0.1634, 0, 0.5912], ["Bi", "4i", 0.2646, 0, 0.2431], ["Bi", "4i", 0.2873, 0, 0.5894], ["Bi", "4i", 0.3848, 0, 0.223], ["Bi", "4i", 0.4105, 0, 0.5605], ["Te", "4i", 0.0808, 0, 0.2882], ["Te", "4i", 0.1055, 0, 0.6006], ["Te", "4i", 0.1244, 0, 0.9186], ["Te", "4i", 0.2027, 0, 0.2576], ["Te", "4i", 0.2251, 0, 0.575], ["Te", "4i", 0.2393, 0, 0.8976], ["Te", "4i", 0.3242, 0, 0.2592], ["Te", "4i", 0.346, 0, 0.5721], ["Te", "4i", 0.3775, 0, 0.8881], ["Te", "4i", 0.4418, 0, 0.2182], ["Te", "4i", 0.4665, 0, 0.5345], ["Te", "4i", 0.4922, 0, 0.8523]], "relaxed_in": "r²SCAN+rVV10", "starting_structure": "a measured one from the Crystallography Open Database"}, "notes_on_the_results": {"notes": ["Band gap in PBEsol-1/2, by VASP, on the structure that r²SCAN+rVV10 gave: 0.80 eV, indirect, from the zone-boundary point k = (1, 0, 0) to a point near k = (1, 0.39, 0). The least direct gap is 0.86 eV, at a point near k = (0.55, 0, −0.07). Here k is in the reciprocal axes of the conventional cell.", "In plain PBEsol, the valence top's projection on the atoms' orbitals is 67% Te p, 14% Bi s and 12% Bi p. Half an electron was taken from Te 5p.", "The radii were scanned on a coarser k-mesh, where plain PBEsol gives a gap of 0.34 eV. With Te 5p's potential cut off at 1.83, 2.15 and 2.51 Å, the gap is 0.82, 0.84 and 0.74 eV, against 0.34 without it, so 2.05 Å was taken, at the peak of a curve through those. With Bi 6p's potential cut off at 2.30 and 2.69 Å, and a quarter of an electron from each bonded shell, the gap is 0.50 and 0.51 eV, against 0.85 without it, so it was left out.", "With the correction, the projection is 46% Te p, 36% Bi p and 13% Bi s at the valence top, and 66% Bi p and 17% Te p at the conduction bottom. The tin and lead chalcogenides that we tested have such a top too, and their gaps came out too wide by about 0.6 eV or more, partly for want of spin–orbit coupling.", "Band gap in r²SCAN+rVV10 itself, by our DFT code in the ground state: 0.54 eV, indirect, from Γ to a point near k = (0.45, 0, −0.16)."], "on_the_method": {"caveats": ["With the correction, the projection is 46% Te p, 36% Bi p and 13% Bi s at the valence top, and 66% Bi p and 17% Te p at the conduction bottom. The tin and lead chalcogenides that we tested have such a top too, and their gaps came out too wide by about 0.6 eV or more, partly for want of spin–orbit coupling."]}}, "run_times": {"this_calculation": ["VASP, PBEsol-1/2 ground state and band-edge search, with the coarser runs that choose the correction (44 atoms, 40 k-points): 2.8 h on 60 vCPUs (AMD EPYC)."]}}